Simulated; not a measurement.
{"formula": "KYbW2O8", "space_group": "C2/c", "property": "relaxed structure and ground state", "method": {"name": "rev-vdW-DF2", "program": "VASP 6.6.1", "in_general": "The crystal is relaxed with density functional theory in VASP, a plane-wave PAW code, using rev-vdW-DF2, a nonlocal van der Waals functional, with spin. DFT starts from a learned potential's guess (PET-MAD or PET-OMat) where that lies near the starting structure, and from the starting structure too where the guess goes far. A few collinear magnetic orders are tried wherever a moment survives, and the relaxation keeps the starting symmetry unless such an order lowers it. All this is at 0 K, for perfectly ordered crystals, without zero-point energy, spin–orbit coupling or a Hubbard U. VASP gives the energies, forces and stresses, and our own optimiser moves the atoms and the cell, with the stress corrected for the finite cutoff.", "caveats": ["The ground state's runs didn't search the filling of the open d or f shell, so a state of lower energy, perhaps with a gap, may have been missed."]}, "notes": ["Yb's 4f electrons are in the valence. Functionals often place such levels poorly, and we haven't tested rev-vdW-DF2 on them."], "structure": {"cell": {"a": 10.673, "b": 10.343, "c": 7.516, "beta": 130.83}, "sites": [["K", "4e", 0, 0.2028, 0.25], ["Yb", "4e", 0, 0.7719, 0.25], ["W", "8f", 0.1978, 0.5001, 0.7351], ["O", "8f", 0.0229, 0.3908, 0.9699], ["O", "8f", 0.1247, 0.0842, 0.6866], ["O", "8f", 0.1923, 0.425, 0.4468], ["O", "8f", 0.2223, 0.1586, 0.1236]], "relaxed_in": "rev-vdW-DF2", "starting_structure": "a calculated one from the Materials Project", "before_relaxation": {"space_group": "C2/c", "cell": {"a": 11.215, "b": 10.847, "c": 7.488, "beta": 131.01}, "sites": [["K", "4e", 0, 0.2136, 0.25], ["Yb", "4e", 0, 0.7749, 0.25], ["W", "8f", 0.1947, 0.4967, 0.7015], ["O", "8f", 0.01, 0.3902, 0.961], ["O", "8f", 0.1493, 0.1068, 0.7021], ["O", "8f", 0.1848, 0.4412, 0.4371], ["O", "8f", 0.1944, 0.1422, 0.1247]]}}, "values": {"volume_Å3_per_atom": 13.08, "density_g_per_cm3": 7.49, "formation_energy_eV_per_atom": -2.562, "band_gap_eV": 0.0, "magnetic_order": "ferromagnetic", "net_spin_moment_μB_per_formula_unit": 1.0, "largest_atomic_spin_moment_μB": 0.82}, "notes_on_the_results": {"notes": ["Relaxed KYbW₂O₈: space group C2/c, 24 atoms in the primitive cell, 13.08 Å³ per atom, 7.49 g/cm³", "Neighbours: K has 12 O at 2.78 to 3.41 Å [2 more O at 3.84 Å]. Yb has 8 O (6 at 2.25 to 2.31 and 2 at 2.72 Å). W has 6 O at 1.80 to 2.27 Å [WO₆ octahedron, uneven bonds, angles 73 to 105°]. O1 has 2 W at 1.97 and 2.11 Å, 1 Yb at 2.26 Å and 1 K at 2.99 Å. O2 has 1 W at 1.80 Å, 1 Yb at 2.25 Å and 2 K at 2.89 and 3.41 Å. O3 has 2 W at 1.81 and 2.27 Å (134° apart) and 2 K at 2.78 and 2.82 Å. O4 has 1 W at 1.83 Å, 2 Yb at 2.31 and 2.72 Å and 1 K at 3.11 Å. The shortest W–W distance is 3.29 Å, Yb–W 3.56 Å, K–W 3.67 Å and K–Yb 3.77 Å.", "DFT ends in this structure both from the starting structure and from a learned potential's guess.", "Formation energy: −2.562 eV per atom, from bcc K (space group Im-3m), fcc Yb (space group Fm-3m), bcc W (space group Im-3m) and O₂ molecules.", "Magnetism: undecided, since the lowest states are too close to rank with confidence. The results here are for one of them, which is ferromagnetic, with a net moment of 1.00 μB per formula unit (μ₀M = 0.074 T). The moments within atomic spheres, whose radii are about 0.4 of each atom's shortest bond and so grow with it, are Yb 0.82, O4 0.03 μB.", "This is the lowest state found from eight collinear starts. On the structure relaxed from parallel spins, rougher runs with fewer k-points give the states these energies in meV per Yb, by the share of Yb–Yb pairs that are opposed: parallel, 0; half at 4.07 Å and none at 6.03 Å, +8.1; none at 4.07 Å and all at 6.03 Å, +10.2; all at 4.07 Å and all at 6.03 Å, +15.6. The list leaves out further states, from +21 up.", "Band gap (rev-vdW-DF2): none, or under 0.05 eV. Its Fermi level lies about 0.1 eV below a gap of about 3.0 eV, with 2 holes between them for every 24 atoms. The density of states at the Fermi level, averaged over about 0.1 eV, is 0.85 per eV per atom. Its spin polarisation is 100%, in favour of the minority spin. It is a half-metal: the majority spin has a gap of 3.44 eV, with the Fermi level 0.33 eV above the gap's lower edge."]}, "run_times": {"this_calculation": ["The learned potential PET-MAD, first guess at the structure, which DFT may not use (24 atoms): 14 s on 4 vCPUs (AMD EPYC).", "VASP, rev-vdW-DF2 single point, 14 runs: from 7.9 min (24 atoms, 16 k-points, spin-polarised, light settings) to 3.5 h (48 atoms, 24 k-points, spin-polarised, light settings) on 32 vCPUs, summing to 20 h.", "The learned potential PET-OMat, finite-difference Hessian to precondition DFT's relaxation, 5 runs: from 10 s (24 atoms) to 22 s (48 atoms) on 4 vCPUs, summing to 72 s.", "VASP, rev-vdW-DF2 relaxation, 4 runs (24 atoms, spin-polarised): from 2.9 h (3×3×3 k-mesh, 12 steps) to 5.6 h (160 k-points, 4 steps) on 32 vCPUs (AMD EPYC), summing to 18 h.", "VASP, rev-vdW-DF2 relaxation, unfinished (48 atoms, 32 k-points, spin-polarised): 5.0 h on 32 vCPUs (AMD EPYC).", "VASP, rev-vdW-DF2 single point, unfinished (48 atoms, 80 k-points, spin-polarised): 10 h on 32 vCPUs (AMD EPYC).", "VASP, rev-vdW-DF2 single point with band energies, 2 runs (24 atoms, 160 k-points, spin-polarised): 42 min (bands at 177 k-points) and 54 min (bands at 175 k-points) on 32 vCPUs (AMD EPYC).", "Together these used 1728 vCPU-hours."]}}